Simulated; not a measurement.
{"material": "amorphous Hf₀.₉Sr₀.₁O₁.₉ on monolayer MoS₂", "family": "amorphous insulators on monolayer channels", "design": {"channel": "MoS2", "host": "Hf", "guest": "Sr", "share": 0.1, "nitrogen": 0}, "what": "one periodic stack of amorphous Hf₀.₉Sr₀.₁O₁.₉ and monolayer MoS₂, with two interfaces", "formula": "Hf34Mo12Sr4H8O76S24", "method": "A stack is periodic, with one perfect trigonal prismatic sheet of 12 formula units between the two faces of a film of the insulator. The film was melted and quenched alone by the learned potential PET-MAD, with every mass set to 25 u, and four hydrogens on each face, which extra anions balance (two H₂O in an oxide). Restraints kept it within 21 Å, the anions apart, and each hydrogen on an anion near its face. That potential, with D3's dispersion, laid the sheet on the film and set the stack's height. Then r²SCAN+rVV10 relaxed its atoms for up to about eight steps at Γ, and r²SCAN at one other k-point lined up the sheet and the film's middle by the potentials at their atoms. The insulator's edges are medians over 6 cells of the glass alone, which PET-MAD quenched and r²SCAN relaxed. They are from PBE0 with 1/ε∞ of exact exchange, in one snapshot of PET-MAD's zero-point and 300 K vibrations. The sheet is cut from the 2H crystal, as r²SCAN+rVV10 relaxes that. Its edges are the free sheet's in HSE06, each moved as spin–orbit coupling moves r²SCAN's. The code is our DFT code, but for the crystal, the spin–orbit shifts and the glass's ε∞, which are VASP's.", "check_against_measurements": {"summary": "This method failed its check, against 20 barriers for holes by photoemission on MoS₂ and WS₂ of one or more layers. A change of insulator was 1.31 eV off (root mean square), where 0.5 was allowed and predicting no change gives 1.28. The values were 1.0 eV off, and the worst, one each of TiO₂ and ZnO, 2.5 eV. Three changes of channel on silica were 0.95 eV off, against 0.57. Six conduction edges by internal photoemission were from 0.4 eV too low to 1.4 eV too high. These figures are from before hydrogen was tethered to the anions in the melt. The channel's gap, which the barrier for electrons subtracts, is unchecked, as are the density, the permittivity and the bonds.", "properties": {}}, "caveats": ["The barriers rest on the dipoles of the film's faces, which the potential and the assumed amount of hydrogen set, and the standard errors leave that out. The potential feels no long-range field, and nothing keeps a film unpolarised. So a stack's barriers are for the film's middle, between faces whose own can differ by 2 eV. An insulator that is grown on a sheet may meet it quite differently, and its screening of the sheet's gap isn't included.", "A stack has a gap if r²SCAN gives it over 0.3 eV at its one k-point. The others are averaged in, and the mean is unsound if they are the majority.", "By our own rule, a cell is partly crystallised if its cations' strongest Bragg peak is over half a perfect crystal's. Glassy ones have 0.15 to 0.4 of it, and some lie between.", "The hybrid's gaps of these glasses can miss those of real films by about 2 eV either way. Silica's is 9.9 eV against a measured 8.9 (Afanas'ev and Stesmans, 2000).", "The quick quench leaves defects in some films, such as molecules of water, or silicon with under four anions."], "against_photoemission": "This very pair wasn't compared. In the check's HfO₂ on multilayer MoS₂, the barrier for holes is 0.19 eV above the median of 2 series of measurements (whose values span 0.2 eV). This design may miss by another amount.", "this_stack": {"electron_barrier_ev": 2.673, "hole_barrier_ev": 1.367, "r2scan_gap_at_one_k_point_ev": 2.082}, "mean_of_all_stacks": {"electron_barrier_ev": 2.773, "hole_barrier_ev": 1.268, "percent_with_a_gap": 100.0}, "partly_crystallised": false, "strongest_bragg_peak_of_the_cations": 0.274, "closest_pair_across_without_hydrogen": {"atoms": "S–O", "angstrom": 2.92}, "hydrogens_on_no_anion": 0, "oxygens_with_two_or_more_hydrogens": 0, "quench_ps": 13.8, "structure_from_learned_potential": {"lattice_angstrom": [[11.0, 0.0, 0.0], [-5.5, 9.526, 0.0], [0.0, 0.0, 23.79]], "sites_fractional": [["Mo", 0.1719, 0.6505, 0.0609], ["S", 0.8395, 0.3175, 0.9962], ["S", 0.8385, 0.3168, 0.1269], ["Mo", 0.3387, 0.9831, 0.0617], ["S", 0.0033, 0.6502, 0.9969], ["S", 0.0053, 0.6497, 0.1266], ["Mo", 0.1731, 0.1496, 0.0623], ["S", 0.8389, 0.8166, 0.9964], ["S", 0.8378, 0.816, 0.1271], ["Mo", 0.3396, 0.4829, 0.0607], ["S", 0.0058, 0.1475, 0.9979], ["S", 0.0055, 0.15, 0.1273], ["Mo", 0.5061, 0.8163, 0.0606], ["S", 0.1713, 0.4835, 0.9962], ["S", 0.1735, 0.4837, 0.1258], ["Mo", 0.5052, 0.3172, 0.0614], ["S", 0.1718, 0.9828, 0.9965], ["S", 0.1723, 0.9831, 0.1274], ["Mo", 0.6719, 0.6497, 0.0613], ["S", 0.338, 0.3154, 0.996], ["S", 0.3398, 0.3181, 0.1268], ["Mo", 0.8382, 0.9821, 0.0619], ["S", 0.5058, 0.6495, 0.995], ["S", 0.505, 0.6497, 0.1261], ["Mo", 0.6723, 0.1501, 0.0613], ["S", 0.3392, 0.8179, 0.9958], ["S", 0.34, 0.8158, 0.1261], ["Mo", 0.8376, 0.4832, 0.0617], ["S", 0.5053, 0.1503, 0.9961], ["S", 0.5059, 0.1508, 0.1269], ["Mo", 0.0048, 0.8168, 0.0619], ["S", 0.6721, 0.4835, 0.9959], ["S", 0.6711, 0.4836, 0.1267], ["Mo", 0.0053, 0.3161, 0.0617], ["S", 0.6735, 0.9841, 0.9957], ["S", 0.6717, 0.9832, 0.1262], ["O", 0.9109, 0.2785, 0.6892], ["Sr", 0.4857, 0.6577, 0.7942], ["O", 0.3, 0.8848, 0.2458], ["Hf", 0.7078, 0.9126, 0.3096], ["O", 0.8062, 0.8067, 0.2704], ["Hf", 0.5156, 0.0274, 0.7732], ["Hf", 0.2233, 0.7962, 0.8306], ["O", 0.0541, 0.4848, 0.5044], ["O", 0.3308, 0.1662, 0.715], ["O", 0.7905, 0.9492, 0.4535], ["Hf", 0.477, 0.9923, 0.2991], ["O", 0.6547, 0.3139, 0.4076], ["O", 0.9156, 0.3346, 0.3905], ["O", 0.8674, 0.4606, 0.8579], ["O", 0.5014, 0.1827, 0.3024], ["O", 0.0818, 0.1727, 0.7324], ["O", 0.1967, 0.6075, 0.6847], ["Hf", 0.1658, 0.0276, 0.7684], ["Hf", 0.6019, 0.6602, 0.5816], ["O", 0.0772, 0.3884, 0.6029], ["Sr", 0.0655, 0.3032, 0.3223], ["O", 0.833, 0.7702, 0.3995], ["O", 0.4332, 0.8547, 0.8213], ["Hf", 0.7183, 0.1105, 0.6621], ["O", 0.2624, 0.3532, 0.6463], ["O", 0.7716, 0.6728, 0.636], ["Hf", 0.977, 0.9974, 0.406], ["Hf", 0.7304, 0.9983, 0.5305], ["Hf", 0.655, 0.7442, 0.4411], ["Sr", 0.286, 0.8691, 0.6566], ["Hf", 0.3019, 0.3248, 0.4392], ["O", 0.53, 0.4624, 0.4275], ["O", 0.6867, 0.6332, 0.5041], ["Hf", 0.8551, 0.9943, 0.7588], ["O", 0.6249, 0.9778, 0.254], ["Hf", 0.2853, 0.5481, 0.6221], ["O", 0.5198, 0.0288, 0.6897], ["O", 0.1034, 0.5166, 0.2553], ["O", 0.2924, 0.9351, 0.7585], ["O", 0.5753, 0.3847, 0.7008], ["O", 0.844, 0.2031, 0.4924], ["O", 0.4863, 0.6669, 0.6461], ["O", 0.4673, 0.7413, 0.4252], ["O", 0.0141, 0.6471, 0.3583], ["Hf", 0.3442, 0.6656, 0.4948], ["Hf", 0.0185, 0.48, 0.7236], ["Hf", 0.0647, 0.6756, 0.5338], ["Hf", 0.6959, 0.4682, 0.4705], ["O", 0.1632, 0.6725, 0.8968], ["O", 0.2477, 0.6959, 0.5709], ["O", 0.11, 0.2049, 0.4092], ["O", 0.563, 0.7846, 0.5195], ["Hf", 0.3912, 0.6091, 0.358], ["O", 0.279, 0.4971, 0.4417], ["O", 0.3813, 0.5459, 0.5493], ["O", 0.0906, 0.935, 0.363], ["Hf", 0.2482, 0.9682, 0.416], ["O", 0.861, 0.1465, 0.5925], ["O", 0.7833, 0.8691, 0.5757], ["Hf", 0.7411, 0.4734, 0.6425], ["Hf", 0.1807, 0.7011, 0.3], ["Hf", 0.0673, 0.4838, 0.862], ["O", 0.3897, 0.7396, 0.2997], ["O", 0.2615, 0.5083, 0.8409], ["O", 0.7158, 0.276, 0.6214], ["O", 0.7151, 0.0591, 0.7562], ["O", 0.0791, 0.0756, 0.6068], ["Hf", 0.9251, 0.8746, 0.634], ["Hf", 0.042, 0.2143, 0.6506], ["Hf", 0.903, 0.3411, 0.5581], ["O", 0.0748, 0.8388, 0.5841], ["O", 0.905, 0.5815, 0.4658], ["O", 0.6687, 0.3143, 0.5199], ["Hf", 0.1808, 0.3152, 0.8053], ["O", 0.7009, 0.5125, 0.3245], ["O", 0.3558, 0.1783, 0.4033], ["O", 0.8693, 0.5265, 0.71], ["O", 0.6006, 0.4982, 0.8251], ["O", 0.9086, 0.5289, 0.5841], ["O", 0.1954, 0.7311, 0.4621], ["O", 0.2825, 0.1999, 0.8216], ["O", 0.0969, 0.8764, 0.8306], ["Hf", 0.1949, 0.0546, 0.5426], ["O", 0.0485, 0.2901, 0.8843], ["O", 0.8963, 0.0492, 0.3371], ["O", 0.5878, 0.0425, 0.4797], ["O", 0.2768, 0.248, 0.5154], ["O", 0.8457, 0.0005, 0.6737], ["O", 0.0908, 0.625, 0.7899], ["Hf", 0.5228, 0.3426, 0.35], ["O", 0.3675, 0.4121, 0.3419], ["O", 0.7441, 0.8049, 0.7824], ["Sr", 0.8636, 0.6642, 0.7935], ["O", 0.6352, 0.0273, 0.3605], ["O", 0.008, 0.0631, 0.8218], ["Hf", 0.7254, 0.1786, 0.4195], ["O", 0.5495, 0.202, 0.8063], ["O", 0.0869, 0.9636, 0.472], ["Hf", 0.4044, 0.2922, 0.647], ["O", 0.026, 0.3651, 0.7868], ["O", 0.6101, 0.7276, 0.3515], ["O", 0.317, 0.8904, 0.3577], ["O", 0.3366, 0.0132, 0.5014], ["O", 0.3731, 0.1235, 0.5993], ["O", 0.3581, 0.4203, 0.7588], ["O", 0.0144, 0.7277, 0.2612], ["O", 0.0037, 0.8942, 0.7149], ["O", 0.5613, 0.4469, 0.5976], ["Hf", 0.4678, 0.3191, 0.7771], ["Hf", 0.0397, 0.5286, 0.4192], ["O", 0.1819, 0.5554, 0.3569], ["Hf", 0.8698, 0.6956, 0.328], ["O", 0.5892, 0.0076, 0.5878], ["Hf", 0.5237, 0.1198, 0.5431], ["H", 0.2505, 0.9305, 0.2326], ["H", 0.0021, 0.7264, 0.2211], ["H", 0.8559, 0.8392, 0.2352], ["H", 0.0792, 0.5122, 0.2161], ["H", 0.9956, 0.0206, 0.8583], ["H", 0.0805, 0.275, 0.9198], ["H", 0.7828, 0.3709, 0.8547], ["H", 0.6156, 0.4772, 0.863]]}, "structure_after_r2scan": {"lattice_angstrom": [[11.0, 0.0, 0.0], [-5.5, 9.526, 0.0], [0.0, 0.0, 23.79]], "sites_fractional": [["Mo", 0.1388, 0.5024, 0.0661], ["S", 0.8038, 0.1663, 0.0009], ["S", 0.8033, 0.1687, 0.132], ["Mo", 0.3047, 0.835, 0.0651], ["S", 0.9721, 0.5031, 0.0001], ["S", 0.969, 0.501, 0.1302], ["Mo", 0.1379, 0.0029, 0.0667], ["S", 0.804, 0.6691, 0.9999], ["S", 0.805, 0.6686, 0.1316], ["Mo", 0.3055, 0.3352, 0.0673], ["S", 0.9716, 0.0031, 0.0009], ["S", 0.9706, 0.0013, 0.1326], ["Mo", 0.4711, 0.6682, 0.0665], ["S", 0.1396, 0.3341, 0.0021], ["S", 0.1379, 0.3364, 0.1328], ["Mo", 0.4714, 0.1682, 0.0657], ["S", 0.1381, 0.8384, 0.0005], ["S", 0.138, 0.8346, 0.1305], ["Mo", 0.6384, 0.5018, 0.0661], ["S", 0.3044, 0.169, 0.0008], ["S", 0.306, 0.1681, 0.1325], ["Mo", 0.8043, 0.8351, 0.0662], ["S", 0.4709, 0.5012, 0.001], ["S", 0.4726, 0.5025, 0.1325], ["Mo", 0.6377, 0.0013, 0.0661], ["S", 0.3053, 0.6677, 0.9998], ["S", 0.3046, 0.67, 0.1318], ["Mo", 0.8041, 0.3341, 0.0651], ["S", 0.4716, 0.0015, 0.9997], ["S", 0.4716, 0.0015, 0.1307], ["Mo", 0.9711, 0.6695, 0.0651], ["S", 0.6375, 0.3349, 0.9998], ["S", 0.6382, 0.3343, 0.1313], ["Mo", 0.9707, 0.1688, 0.067], ["S", 0.6375, 0.8343, 0.0003], ["S", 0.6376, 0.835, 0.1321], ["O", 0.9282, 0.3258, 0.6882], ["Sr", 0.5046, 0.7053, 0.817], ["O", 0.3107, 0.923, 0.2428], ["Hf", 0.7186, 0.9506, 0.3067], ["O", 0.8233, 0.8476, 0.2686], ["Hf", 0.529, 0.0732, 0.7725], ["Hf", 0.2323, 0.8452, 0.8298], ["O", 0.0694, 0.5308, 0.5023], ["O", 0.3439, 0.2189, 0.7127], ["O", 0.8028, 0.9972, 0.4511], ["Hf", 0.4893, 0.0306, 0.2965], ["O", 0.6636, 0.35, 0.4062], ["O", 0.927, 0.3722, 0.3881], ["O", 0.8719, 0.5096, 0.8422], ["O", 0.5122, 0.2207, 0.2995], ["O", 0.0952, 0.2161, 0.7303], ["O", 0.203, 0.6485, 0.681], ["Hf", 0.1799, 0.0755, 0.7653], ["Hf", 0.6139, 0.7054, 0.5788], ["O", 0.0925, 0.4319, 0.5993], ["Sr", 0.078, 0.3425, 0.3189], ["O", 0.8422, 0.8114, 0.3982], ["O", 0.4424, 0.9021, 0.8231], ["Hf", 0.7324, 0.1566, 0.6612], ["O", 0.277, 0.4023, 0.6471], ["O", 0.7823, 0.7183, 0.6341], ["Hf", 0.9877, 0.0378, 0.4041], ["Hf", 0.7416, 0.0436, 0.5294], ["Hf", 0.6667, 0.7911, 0.4393], ["Sr", 0.3031, 0.9132, 0.6538], ["Hf", 0.3108, 0.3624, 0.4387], ["O", 0.534, 0.4952, 0.426], ["O", 0.6958, 0.6761, 0.5005], ["Hf", 0.8695, 0.0456, 0.7595], ["O", 0.6358, 0.0142, 0.2502], ["Hf", 0.2982, 0.5942, 0.6195], ["O", 0.533, 0.0741, 0.689], ["O", 0.1193, 0.5597, 0.2526], ["O", 0.3056, 0.9842, 0.7567], ["O", 0.5862, 0.4312, 0.697], ["O", 0.8497, 0.25, 0.4916], ["O", 0.4991, 0.7196, 0.6409], ["O", 0.4759, 0.7806, 0.4225], ["O", 0.0257, 0.6862, 0.3568], ["Hf", 0.3539, 0.7062, 0.492], ["Hf", 0.0293, 0.5267, 0.7226], ["Hf", 0.076, 0.7207, 0.5306], ["Hf", 0.7043, 0.509, 0.4676], ["O", 0.1676, 0.7176, 0.8952], ["O", 0.2586, 0.7404, 0.5677], ["O", 0.1216, 0.2443, 0.4058], ["O", 0.5751, 0.8305, 0.5168], ["Hf", 0.4027, 0.6466, 0.3558], ["O", 0.2887, 0.5357, 0.4392], ["O", 0.3921, 0.5885, 0.5464], ["O", 0.0984, 0.9706, 0.3614], ["Hf", 0.2554, 0.0018, 0.4147], ["O", 0.8751, 0.1913, 0.591], ["O", 0.7963, 0.9151, 0.5736], ["Hf", 0.7531, 0.519, 0.639], ["Hf", 0.1925, 0.7411, 0.2988], ["Hf", 0.0653, 0.5259, 0.8612], ["O", 0.4018, 0.7793, 0.2978], ["O", 0.2479, 0.511, 0.8597], ["O", 0.7345, 0.3241, 0.6204], ["O", 0.7295, 0.1097, 0.7553], ["O", 0.0919, 0.1194, 0.6065], ["Hf", 0.9341, 0.9202, 0.6334], ["Hf", 0.0566, 0.2605, 0.6487], ["Hf", 0.918, 0.3871, 0.557], ["O", 0.084, 0.8813, 0.583], ["O", 0.914, 0.6182, 0.4629], ["O", 0.6648, 0.3583, 0.5198], ["Hf", 0.202, 0.365, 0.8015], ["O", 0.7112, 0.5515, 0.326], ["O", 0.3645, 0.2138, 0.4024], ["O", 0.8818, 0.5737, 0.706], ["O", 0.6177, 0.5437, 0.8252], ["O", 0.9191, 0.5739, 0.5802], ["O", 0.2058, 0.7749, 0.458], ["O", 0.2986, 0.2463, 0.8178], ["O", 0.1077, 0.9275, 0.8286], ["Hf", 0.2022, 0.0924, 0.5415], ["O", 0.9516, 0.3389, 0.9002], ["O", 0.9074, 0.0871, 0.3339], ["O", 0.5973, 0.0853, 0.4768], ["O", 0.2816, 0.2865, 0.5149], ["O", 0.8554, 0.0452, 0.6736], ["O", 0.1087, 0.6763, 0.7868], ["Hf", 0.5293, 0.3774, 0.3486], ["O", 0.3787, 0.4495, 0.3386], ["O", 0.7573, 0.8604, 0.7879], ["Sr", 0.8762, 0.7168, 0.788], ["O", 0.6456, 0.0647, 0.3571], ["O", 0.0224, 0.1286, 0.8244], ["Hf", 0.7359, 0.2173, 0.4164], ["O", 0.565, 0.2516, 0.8021], ["O", 0.0937, 0.0027, 0.4708], ["Hf", 0.4163, 0.3378, 0.6427], ["O", 0.0505, 0.4177, 0.7862], ["O", 0.6211, 0.7681, 0.3495], ["O", 0.328, 0.9316, 0.3548], ["O", 0.3422, 0.0494, 0.5001], ["O", 0.3833, 0.1649, 0.5974], ["O", 0.3814, 0.4856, 0.7636], ["O", 0.0245, 0.7632, 0.2601], ["O", 0.0089, 0.9386, 0.7155], ["O", 0.5716, 0.4939, 0.5949], ["Hf", 0.4848, 0.3689, 0.7739], ["Hf", 0.0511, 0.5663, 0.4172], ["O", 0.1934, 0.5942, 0.3545], ["Hf", 0.8809, 0.7342, 0.328], ["O", 0.6025, 0.0549, 0.5862], ["Hf", 0.5307, 0.1597, 0.54], ["H", 0.2629, 0.9734, 0.2331], ["H", 0.0188, 0.7769, 0.2204], ["H", 0.8962, 0.9021, 0.2419], ["H", 0.0815, 0.5611, 0.2161], ["H", 0.0104, 0.0826, 0.8602], ["H", 0.9996, 0.3117, 0.9272], ["H", 0.7983, 0.4116, 0.8433], ["H", 0.6549, 0.516, 0.8564]]}, "definitions": "The barrier for holes is the channel's valence edge less the insulator's, and that for electrons is the insulator's conduction edge less the channel's. By our own rule, the glass's valence edge passes over one filled level for every 20 anions, which in oxides usually puts it 0.2 to 0.7 eV under the highest, and with nitrogen can put it further. Its conduction edge passes over up to as many empty levels that are spread over fewer than ten atoms.", "run_times": ["r²SCAN and HSE06 on the channel in our DFT code, 2 runs (3 to 12 atoms): 8 to 30 s each on 16 vCPUs (AMD EPYC, Intel Xeon).", "melt, quench and vibrations of the glass with PET-MAD, 6 runs (99 atoms): 795 to 2,281 s each on 4 vCPUs (AMD EPYC, Intel Xeon).", "r²SCAN relaxation of the glass in our DFT code, 6 runs (99 atoms): 167 to 501 s each on 16 vCPUs (AMD EPYC, Intel Xeon).", "levels of the glass in our DFT code, once with HSE06 and twice with dielectric-dependent PBE0, 6 runs (99 atoms): 521 to 1,054 s each on 16 vCPUs (AMD EPYC).", "melt and quench of the film with PET-MAD, 16 runs (122 atoms): 1,901 to 2,333 s each on 4 vCPUs (AMD EPYC).", "relaxation of the sheet on the film with PET-MAD and D3, 16 runs (158 atoms): 383 to 559 s each on 4 vCPUs (AMD EPYC).", "r²SCAN+rVV10 relaxation of the stack in our DFT code, 15 runs (158 atoms): 84 to 326 s each on 16 vCPUs (AMD EPYC, Intel Xeon).", "r²SCAN+rVV10 relaxation of the stack in our DFT code, with no result as it stopped with an error, 2 runs: 316 to 386 s each on 16 vCPUs (AMD EPYC, Intel Xeon)."]}